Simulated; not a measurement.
{"formula": "BiIn2GaS6", "space_group": "P2_1/m", "property": "point defect", "of": {"defect": "S vacancy", "site": ["S", "2e", 0.0109, 0.25, 0.7803]}, "method": {"name": "r²SCAN+rVV10 supercell at one k-point, searched from several starting structures in PBEsol, corrected for its size, and set against HSE06's band edges", "program": "VASP 6.6.1, with our DFT code for the band edges and the permittivity, and pydefect 0.10.1 for the correction", "known_error": "Seven anion vacancies' levels were 0.6 eV from measured ones on average; formation energies were 0.5 eV off for Schottky and Frenkel pairs, nearly all in halides, and a like calculation of neutral oxygen vacancies was 0.8 eV off."}, "notes": ["The remaining notes are on the crystal's structure and ground state.", "Without spin–orbit coupling, the gap in r²SCAN+rVV10 of a compound of Pb, Bi or Po can be far wider than the real one, as it is in PbTe and Bi₂Te₃.", "With spin–orbit coupling a gap in r²SCAN+rVV10 is usually too narrow, so it needn't be nearer the real one than the gap without."], "caution": "Some of these results are doubtful; see the notes after them.", "structure": {"cell": {"a": 11.186, "b": 3.8, "c": 12.283, "beta": 116.81}, "sites": [["Bi", "2e", 0.0936, 0.25, 0.388], ["In", "2e", 0.2401, 0.25, 0.7764], ["In", "2e", 0.4498, 0.25, 0.3563], ["Ga", "2e", 0.6666, 0.25, 0.9058], ["S", "2e", 0.0109, 0.25, 0.7803], ["S", "2e", 0.2381, 0.25, 0.1309], ["S", "2e", 0.4584, 0.25, 0.7336], ["S", "2e", 0.6418, 0.25, 0.0769], ["S", "2e", 0.656, 0.25, 0.5688], ["S", "2e", 0.8593, 0.25, 0.396]], "relaxed_in": "r²SCAN+rVV10", "starting_structure": "a calculated one from the Materials Project"}, "values": {"host_band_gap_eV": 2.72, "stable_charges": [2, 0, -2], "further_charges_may_be_stable": true, "transition_levels": [{"charges": "+2/0", "above_valence_band_eV": 1.43, "below_conduction_band_eV": 1.29}, {"charges": "0/-2", "above_valence_band_eV": 2.12, "below_conduction_band_eV": 0.6}], "formation_energy_with_fermi_level_at_valence_band_top_eV": {"+2": -1.57, "+1": 0.05, "0": 1.29, "-1": 3.46, "-2": 5.53}, "formation_energy_with_fermi_level_in_mid_gap_eV": 1.14, "growth_for_these_energies": {"favours_the_defect": "most", "chemical_potentials_from_elements_at_0_K_eV": {"S": -0.78}, "in_equilibrium_with": ["solid In₂S₃ from the Materials Project", "solid BiGa₂S₄ from the Materials Project", "solid Bi₃In₄S₁₀ from the Materials Project"]}, "opposite_growth": {"chemical_potentials_from_elements_at_0_K_eV": {"S": 0.0}, "in_equilibrium_with": ["elemental S"], "adds_to_formation_energy_eV": 0.78}, "capture_of_a_carrier": {"charge_before": 1, "captures": "electron", "zero_phonon_line_eV": 1.47, "relaxation_energy_eV": 0.63, "mean_phonon_energy_meV": 14, "huang_rhys_factor": 44.4, "classical_barrier_to_nonradiative_capture_eV": 0.28, "emission_peak_if_radiative_eV": 0.84, "emission_width_at_300_K_eV": 0.43}}, "ground_state": {"method": "r²SCAN+rVV10", "program": "our DFT code", "energy_above_hull_meV_per_atom": 0, "magnetic_order": "none"}, "notes_on_the_results": {"notes": ["Charges from +2 to −4 were calculated, in a supercell of 60 atoms whose images lie 11.2 Å apart. There, at one mean-value k-point, away from Γ, VASP relaxed 25 defect structures with PBEsol, and then, with r²SCAN+rVV10, the best at each charge that the defect held. A relaxation stops, often at its first step in the second functional, once it is predicted to gain under 4 meV more in the first or 8 meV in the second, and that gain is counted. One that runs out of steps may have up to 50 meV left. The size correction (after Kumagai and Oba) uses a static permittivity of 13 to 25 by axis. Of three sites it is on the one that is lowest at a charge of +2, by 0.18 and 0.37 eV in PBEsol. Its other charges were started only there, and on another site its levels may differ. Of the six sites that S has, only three were calculated.", "Aligned by the mean electrostatic potential, HSE06's valence-band top lies 0.33 eV below r²SCAN+rVV10's, and its conduction-band bottom 0.17 eV above r²SCAN+rVV10's, whose gap is 2.22 eV with the supercell's settings. These values leave out spin–orbit coupling, which narrows the ground state's gap by 0.31 eV. Unless it is said below, a deep level stays put while those edges move, so its depth changes by that edge's shift.", "The level (+2/0) takes more than one electron at once (negative U), and there the charge +1 lies 0.19 eV higher. The level (0/−2) takes more than one electron at once, but there the charge −1 lies 0.05 eV higher, so near that a negative U isn't shown.", "At a charge of +2, its nearest In (at first 2.59 Å away) moves about 0.3 Å outwards, and its 2 nearest Bi (at first 2.66 Å away) move about 0.35 Å outwards. At a charge of 0, its nearest In (at first 2.59 Å away) moves about 0.75 Å inwards, and its 2 nearest Bi (at first 2.66 Å away) move by up to 0.3 Å outwards and 0.2 Å inwards. At a charge of −2, one Bi atom nearby moves 1.4 Å towards the site, and then has 2 S at 2.70 to 3.07 Å, 1 In at 2.90 Å and 1 Bi at 3.12 Å. At a charge of −3, with one unpaired electron and 74% of the atoms' spin on one Bi, one Bi atom nearby moves 2.7 Å, into the empty site, and then has 1 In at 2.85 Å, 1 Bi at 2.99 Å and 2 S at 3.47 Å.", "At a charge of +1 the defect can capture an electron from the conduction-band bottom, which frees 1.47 eV. The atoms then move, by 13.3 amu^½ Å in mass-weighted distance, and give 0.63 eV to phonons, so the emission peaks at 0.84 eV. Of that relaxation, 0.12 eV is the correction for the cell's size, mostly for the ions' polarisation beyond it. The motion and its forces are only those within the cell. By the forces that set off that motion, the phonons' mean energy is 14 meV, and so the Huang–Rhys factor is 44. That makes the band 0.22 eV wide at half its height in the cold, and 0.43 eV at 300 K. The two states' parabolas cross 0.28 eV up, which is the classical barrier to capture without light. Any error in HSE06's gap passes into these energies. This capture is at the level (+1/0), 1.24 eV above the valence-band top and 1.47 eV below the conduction-band bottom. That isn't among the levels above, since the state at a charge of +1 misses being stable by 0.19 eV where it comes nearest. In that state, with one unpaired electron and 60% of the atoms' spin on two Bi, its nearest In (at first 2.59 Å away) moves about 0.3 Å outwards, and its 2 nearest Bi (at first 2.66 Å away) move about 0.05 Å outwards. Stiff modes rule the phonons' mean energy, so the Huang–Rhys factor is a lower bound. In our tests in GaN, this method's emission peaks were 0.15 to 0.9 eV too low.", "At a charge of −3 the defect has more electrons than its kind usually holds. The extra electrons may be trapped on the host's atoms beside it, and no run shows whether they would be lower if trapped far away.", "A charge more negative than −2 would be unusual for this defect, and isn't counted. Whether a charge more negative than −2 is stable isn't known, since that turns on an energy that this method can't give.", "These numbers aren't settled, and are only for information. With the Fermi level at the valence-band top, the formation energy came out at 7.86 eV at a charge of −3 and 10.79 eV at −4. Counted from the valence-band top, the runs put the level (−2/−3) at 2.33 eV.", "With the Fermi level less than 0.79 eV above the valence-band top its energy is below zero, so it would form until it had pushed the Fermi level back.", "At a charge of −3 it has in effect become Bi on S's site beside a vacancy of Bi. No barrier to that change was calculated, so a plain vacancy may persist, with other levels. Only the nearest neighbours are listed, so longer bonds may be left out. In such a compound of Bi, HSE06's gap may be too wide as well as too narrow, and the levels' depths err with it. The edges' error also passes into the formation energies of charged states, and of those with a shallow or localised carrier."]}, "run_times": {"this_property": ["Our DFT code, r²SCAN single point, 2 runs (20 atoms): 8 s (24 k-points) and 22 s (84 k-points) on 4 vCPUs (AMD EPYC 9R45).", "Our DFT code, r²SCAN single point with band energies, 5 runs (20 atoms): from 17 s (24 k-points, bands at 45 k-points) to 27 s (24 k-points, bands at 57 k-points) on 4 vCPUs, summing to 1.8 min.", "Our DFT code, HSE06 single point with band energies (20 atoms, 20 k-points, bands at 5 k-points): 2.4 min on 32 vCPUs (AMD EPYC).", "Our DFT code, r²SCAN DFPT Γ-point phonons, permittivity and Born charges with their ground state (20 atoms, 40 k-points, further k-points of its own for the field's response): 2.2 min on 16 vCPUs (Intel Xeon).", "pydefect, finite-size charge corrections, 28 runs: 1 to 4 s each on 4 vCPUs (AMD EPYC), summing to 78 s.", "Its runs, timed or not, include those on the perfect crystal, and any on an element, but not those behind its hull of competing phases."]}}